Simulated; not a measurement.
{"formula": "VFe5Al4", "space_group": "P4/mmm", "property": "orbital make-up of the electronic states", "method": {"name": "r²SCAN, with Löwdin's projections of the states", "program": "our DFT code", "known_error": "In our tests on 61 crystals, our DFT code and VASP agreed within 0.05 eV on a centre and 1 point on a share nine times in ten, but another choice of orbitals often changes a share by 10 to 60% of itself, and typically moves a centre by 0.1 eV, or by 0.3 for an early metal's d and 0.7 for a metal's p."}, "notes": ["Our DFT code projects the states on free atoms' orbitals, made orthogonal by Löwdin's method, and our own script averages over energy, so counts and shares are approximate.", "A shell's centre is the mean energy of the middle 80% of its filled states, over all its element's atoms, and its marks are the means around their 10% and 90% points. Its count includes its share of the bonds, so a formally empty shell has one too.", "Energies are from the Fermi level, and states are counted down to −12 eV, or −17 for V 3d and Al 3p. A shell may have gaps between its marks, so its centre is a mean and needn't be a level. Weight in a distant band can pull a mark far out, and the centre too.", "Densities of states are of both spins, and are converged to about 5%, except beside narrow peaks and in dips. Those at the Fermi level are averaged over about 0.1 eV, so beside a steep edge they take in its tail.", "The rest of the states lies in shells that aren't named, such as most elements' outer s, or in no orbital, as between the atoms. Most metals' empty p shells aren't projected on, so their neighbours' counts and shares take in part of that weight.", "The remaining notes are on the crystal's structure and ground state.", "r²SCAN puts the magnetic metals Cr, Fe and Co too low in energy beside many of their compounds, so one that has been made can seem unstable, most of all where that element is among its competing phases.", "r²SCAN can give a metal moments that are too large, or that the real one lacks, and can choose the wrong order."], "caution": "The crystal's structure or ground state is in some doubt; see the notes after the results.", "values": {"filled_shells": {"V 3d": {"electrons_per_atom": 3.9, "centre_eV": -3.0, "lower_mark_eV": -4.6, "upper_mark_eV": -1.5}, "Fe 3d": {"electrons_per_atom": 6.9, "centre_eV": -2.58, "lower_mark_eV": -4.5, "upper_mark_eV": -0.9}, "Al 3p": {"electrons_per_atom": 2.5, "centre_eV": -4.19, "lower_mark_eV": -8.0, "upper_mark_eV": -1.3}}, "states_at_the_fermi_level_per_eV_per_atom": 0.3, "mean_states_per_eV_per_atom_in_ranges_from_the_fermi_level": {"−1.5 to 0 eV": 0.69, "−0.3 to 0 eV": 0.33, "0 to 0.3 eV": 0.41, "0 to 1.5 eV": 0.91}, "shares_at_the_fermi_level_percent": {"Fe 3d": 77, "Al 3p": 10, "V 3d": 3, "the rest": 9}, "states_at_the_fermi_level_per_eV_per_atom_of_its_element": {"V 3d": 0.1, "Fe 3d": 0.46, "Al 3p": 0.078}}, "structure": {"cell": {"a": 2.765, "c": 16.189}, "sites": [["V", "1a", 0, 0, 0], ["Fe", "1d", 0.5, 0.5, 0.5], ["Fe", "2h", 0.5, 0.5, 0.085], ["Fe", "2h", 0.5, 0.5, 0.2845], ["Al", "2g", 0, 0, 0.1789], ["Al", "2g", 0, 0, 0.3923]], "relaxed_in": "r²SCAN", "starting_structure": "a calculated one from the Alexandria database"}, "ground_state": {"method": "r²SCAN", "program": "our DFT code", "energy_above_hull_meV_per_atom": 65, "magnetic_order": "ferrimagnetic", "kind_of_order_is_decided_in_this_method": false}, "notes_on_the_results": {"notes": ["Within 1.5 eV of the Fermi level the density of states, per eV and atom and averaged over about 0.1 eV, is highest (1.12) at +1.10 eV. Within 1.5 eV of the Fermi level it is lowest (0.30) at the Fermi level.", "The remaining notes are on the crystal's structure and ground state.", "The magnetic order is undecided, since the lowest states are too close to rank with confidence."]}, "run_times": {"this_property": ["Our DFT code, r²SCAN single point with density of states (10 atoms, 507 k-points, 2,304-point k-mesh for the density of states, spin-polarised): 32 s on 16 vCPUs (AMD EPYC)."]}}